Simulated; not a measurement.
{"formula": "CaCuGe", "space_group": "Pnma", "property": "optical response and colour of a metal", "method": {"name": "r²SCAN", "program": "dft", "known_error": "In our tests on 21 metals, its reflectance near 633 nm missed the measured one by 4 percentage points in the median, but by 19 to 28 in copper, TiN and AuAl₂, and in an earlier test by 38 in VN."}, "notes": ["The spectrum is that of independent particles, without local fields or spin–orbit coupling. The free electrons' damping isn't calculated, but taken as 0.1 eV. The transitions between bands are smeared by 0.1 eV, and their lifetimes, which would smooth peaks and dips, are left out.", "A reflectance is a flat surface's at normal incidence, and the colour is that of its mirror reflection in daylight. They and ε are means over polarisations. The film is free-standing and has that mean ε, and the sunlight is AM1.5G. The sphere is far smaller than the wavelength, and a value for a range is a mean over photon energy.", "r²SCAN puts the filled d bands of Cu too high, so any transitions from them begin too low, in a true metal by some tenths of an eV.", "The lowest plasmon is taken as the first energy at which ε₁ rises through zero with an ε₂ under 2, or under 5 if that zero is sharp. The strongest peak of energy loss can lie far higher. Over 8 eV ε₁ often grazes zero, so the plasmon can be many eV wide, and another zero could have counted. Its energy hasn't been tested against measurement."], "structure": {"cell": {"a": 21.262, "b": 4.333, "c": 7.425}, "sites": [["Ca", "4c", 0.0017, 0.25, 0.2146], ["Ca", "4c", 0.1662, 0.25, 0.2933], ["Ca", "4c", 0.3331, 0.25, 0.2066], ["Cu", "4c", 0.0973, 0.25, 0.9154], ["Cu", "4c", 0.2354, 0.25, 0.9135], ["Cu", "4c", 0.4368, 0.25, 0.9199], ["Ge", "4c", 0.0689, 0.25, 0.5919], ["Ge", "4c", 0.2698, 0.25, 0.5826], ["Ge", "4c", 0.3981, 0.25, 0.5852]], "relaxed_in": "r²SCAN", "starting_structure": "a measured one from the Crystallography Open Database"}, "values": {"unscreened_plasma_energy_of_free_electrons_eV": 2.71, "least_unscreened_plasma_energy_over_polarisations_eV": 1.63, "polarisation_of_plasmon_and_onset": "along b", "lowest_plasmon_eV": 13.73, "interband_onset_eV": null, "reflectance_percent": {"450 nm": 53, "550 nm": 48, "633 nm": 43, "650 nm": 42}, "permittivity_at_633_nm": {"ε1": 11, "ε2": 15}, "interband_ε2": {"0.5 eV": 21, "0.75 eV": 24, "1 eV": 23, "1.25 eV": 15, "1.5 eV": 11, "2 eV": 15, "3 eV": 13, "5 eV": 7.1}, "colour_CIELAB": {"L*": 75, "a*": -3, "b*": -4, "C*": 6}, "sunlight_absorbed_by_an_opaque_piece_percent": 52, "daylight_through_a_10_nm_film_percent": 24, "width_of_hyperbolic_range_eV": 0.02, "absorption_of_a_small_sphere_in_water_um2_per_um3": {"400 to 700 nm": 13, "700 to 1350 nm": 7.8}, "mean_interband_ε2_from_800_to_2500_nm": 19}, "ground_state": {"method": "r²SCAN", "program": "dft", "energy_above_hull_meV_per_atom": 0, "magnetic_order": "none"}, "notes_on_the_results": {"notes": ["The free electrons' plasma energy is 2.71 eV (1.6 along a, 3.6 along b and 2.6 along c). The plasmon is given for light polarised along b, where the crystal conducts best. That polarisation's ε₁ first rises through zero at 1.28 eV, but with an ε₂ of 9.4 that is too damped to count as a plasmon. The lowest zero that is sharp, or has little loss, is the plasmon at 13.73 eV.", "Up to 8 eV, the mean ε₂ of the transitions between bands has local peaks of 28 at 0.9 eV and 19 at 2.4 eV. For light polarised along b, the ε₂ of the transitions between bands is already over 1 at 0.3 eV, the lowest energy that is looked at, so no onset is given. A clear window, in which it stays under 1 just above the plasmon, is looked for only where the plasmon lies under 5 eV.", "At 633 nm, by axis, ε is 9.7 + 22i along a, 13 + 12i along b and 9.6 + 10i along c. Depending on the polarisation, it reflects 51% along a, 41% along b and 37% along c, a contrast of 13 points by the unrounded values.", "Between 0.5 and 5 eV, a small sphere of it in water absorbs with its most prominent peak at 1.36 eV, where its cross-section for each volume is 11 μm² per μm³ and ε is 1.2 + 8.4i for the polarisation that absorbs most. By 5 eV that cross-section has risen further, to 75. The sphere's plasmon needs ε₁ near −3.5 and a small ε₂.", "From 3.01 eV to 4.23 eV, ε₁ is negative for one polarisation and positive for another, and that is the widest of several such stretches. But to count as hyperbolic it has to be larger in size than ε₂ in both, and no such range is 0.05 eV wide. Within that stretch it comes nearest at 3.52 eV, where ε is −2.6 + 8.0i along a, 2.4 + 10i along b and −0.88 + 10i along c.", "The remaining notes are on the crystal's structure and ground state.", "The crystal's relaxation began in space group Pna2_1 with 36 atoms in the primitive cell, and ended within 0.03 Å of the higher symmetry of space group Pnma."]}, "run_times": {"this_property": ["r²SCAN single point with independent-particle optics (36 atoms, 100 k-points, 50-point k-mesh for the optics, 517 bands, k·p interpolation between the k-points): 3.9 min on 16 vCPUs (AMD EPYC)."]}}